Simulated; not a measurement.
{"step": "Mo(NH)F4* → Mo(HF)NF3*", "face": "β-Mo₂N(001)", "about": "Part of a network of reactions for the thermal atomic layer deposition of Mo2N on itself. The slab was cut from the crystal at rev-vdW-DF2's lattice (a = 4.244, c = 7.987 Å), and is 10.3 Å thick, with its lowest 67% of atoms held and Mo and N outermost. In rev-vdW-DF2 it had the lowest surface energy of 12 endings with the film's own formula, of 8 low-index faces that aren't polar, each in its smallest cell. In rev-vdW-DF2's tests of this slab with Cl, CO and an adatom, a finer k-mesh than the energies' moved an energy of adsorption by up to 0.03 eV (1.3%), a wider cell (where the site was the same) by 0.01 eV (0.4%), and more held layers by 0.01 eV (0.6%), where the percentages are of those energies' mean size. In rev-vdW-DF2 3.5% of the bulk crystal's phonon modes are imaginary, down to 125i cm⁻¹, so it may distort, though this slab didn't. By that functional's static energies this ending would take up more N wherever the film is stable, so a lone fragment here binds to a face that would probably be partly covered. Vibrations are taken on a rigid slab, so by the reduced mass the stretch of a bond to one of its N, other than H's, can be a quarter or more too low. The film is taken to be this form of the crystal, though it may grow in another, or be amorphous.", "method": "Plane-wave PAW DFT in our DFT code. rev-vdW-DF2 made the structures and vibrations, from starts that learned potentials proposed, and r²SCAN+rVV10, optB88-vdW and RPBE are single points on those structures. optB88-vdW is close kin to rev-vdW-DF2, so their agreement shows little, and RPBE has no dispersion, so it binds large fragments too weakly. A star marks what is adsorbed. Each fragment is alone in its cell on a clean face, where a film that grows is crowded and rough. Energies are electronic, with no zero-point energy unless they say so. The slab is Mo72N36, with its lowest 72 atoms held, in a cell of 1.08 nm² by 27.5 Å, with a dipole correction. Its k-mesh is 2×2 shifted for structures and 3×3 shifted for energies, which are extrapolated from a Gaussian smearing of 0.2 eV. Each energy had a search for lower electronic states. rev-vdW-DF2's also tested for a magnet, and the other methods have spin only where it found one. Wavenumbers are with the slab held still, so by the reduced mass the stretch of a bond to one of its atoms is too low, by up to about half where that atom is much the lighter. Reactants and products are each at their lowest found, and apart, from runs that aren't among those timed here. Atoms count as bonded within 1.22 times the sum of their covalent radii plus 0.1 Å, and hollows of different stacking aren't told apart.", "search": "The learned potential PET-MAD began 18 scans and 40 guesses with the bonds half made, and refined the lowest, which it also tried at 24 other places. Another learned potential climbed from 32 copies of the lowest tops. DFT tried 2 of the lowest paths, and a lower one may exist. Moves between sites and conformers are taken to be faster than the step. One calculator jumped between all these structures, which is the likely cause of any warning on its trajectory's energy.", "known_errors": ["Against 15 barriers of small molecules on Ru, Rh, Ir and NiAl, derived from measurements (three are those of functionals that match molecular beams, one of them RPBE), the mean absolute error was 0.41 eV (46% of the mean size) in rev-vdW-DF2, 0.50 (55%) in r²SCAN+rVV10, 0.35 (39%) in optB88-vdW and 0.16 (18%) in RPBE. On average rev-vdW-DF2 put the 7 from the gas 0.56 eV (77%) too low, the 5 splittings on the surface 0.29 eV (31%) too low and the 3 recombinations 0.28 eV (22%) too high. In rev-vdW-DF2, 29 differences between them of over 0.2 eV (0.87 on average) were 58% off, and 86% had the right sign. So rev-vdW-DF2 missed our pass mark (0.2 eV and 25%, with differences under 50% off and 85% right in sign). RPBE met it. Trends between faces are barely tested. No measured case had a halogen, a precursor or a large ligand, or was on Mo or a silicide.", "In all 26 whole reactions that were checked against tabulated enthalpies (of metal halides, carbonyls and RuO₄), all four methods put the way from the gaseous precursor to the film too far uphill, by a mean 1.6 to 1.9 eV a molecule (47% to 57% of the mean size). Their spread doesn't show this error, and how it's shared among the steps is unknown.", "A random 162 steps were searched again on PET-MAD alone, about three times as hard and from another seed. In rev-vdW-DF2 its top was over 0.1 eV lower (about 14% of a typical barrier) in 24, and that much higher in 11. Only 10 of the lower ones were converged saddles that lead to the products, and those were at most 0.5 eV lower.", "As a test of the program alone, VASP made r²SCAN+rVV10 single points on the same structures for 1099 steps of smaller fragments without spin. Its barriers differed from our DFT code's by a mean 0.004 eV (0.6% of their mean size), and by at most 0.03."], "outcome": "The top is a saddle that was converged on DFT's forces, with a negative curvature along its mode. DFT relaxations from its two sides gave the structures before and after it. Those could stop at 0.05 eV/Å, so either may be a shelf and no true minimum.", "top_above_the_reactants_eV": {"rev-vdW-DF2": 1.18, "r²SCAN+rVV10": 1.23, "optB88-vdW": 1.22, "RPBE": 1.13, "range": "0.10 eV, 8% of their mean size (0.05 eV without RPBE)"}, "reaction_energy_eV": {"rev-vdW-DF2": 1.11, "r²SCAN+rVV10": 1.16, "optB88-vdW": 1.14, "RPBE": 1.0, "range": "0.16 eV, 15% of their mean size (0.05 eV without RPBE)", "signs": "agree"}, "rates": {"about": "By transition-state theory, at kT/h over the highest in free energy of the top and the two sides, with no tunnelling, diffusion or count of equivalent paths. Where two fragments meet, a constant is per site, and is to be multiplied by both coverages. The adsorbate's atoms vibrate harmonically on a rigid slab, with imaginary modes and those under 50 cm⁻¹ raised to that, which understates the entropy of what is loosely bound.", "°C": [200, 300, 400], "forward": {"rev-vdW-DF2_zero_point_change_to_the_top_eV": -0.13, "rev-vdW-DF2_prefactor_over_the_top_at_300_°C_per_s": "8.6e+12", "log10_rate_constant_per_s": {"rev-vdW-DF2": [1.7, 3.7, 5.1], "r²SCAN+rVV10": [1.2, 3.3, 4.8], "optB88-vdW": [1.3, 3.3, 4.8], "RPBE": [2.2, 4.1, 5.5], "range": [1.0, 0.8, 0.7], "range_without_RPBE": [0.5, 0.4, 0.3]}}, "backward": {"rev-vdW-DF2_zero_point_change_to_the_top_eV": -0.09, "rev-vdW-DF2_prefactor_over_the_top_at_300_°C_per_s": "1.7e+12", "log10_rate_constant_per_s": {"rev-vdW-DF2": [12.4, 12.4, 12.4], "r²SCAN+rVV10": [12.5, 12.4, 12.4], "optB88-vdW": [12.2, 12.2, 12.2], "RPBE": [11.7, 11.8, 11.9], "range": [0.8, 0.6, 0.5], "range_without_RPBE": [0.3, 0.2, 0.2]}}}, "in_rev-vdW-DF2": {"apart": {"Mo(NH)F4*": "Mo to 4 Mo; F to 1 Mo (×3); N to 1 Mo", "Mo(HF)NF3*": "Mo to 4 Mo; F to 1 Mo (×3); N to 1 Mo"}, "along_the_path": {"before": {"eV_against_the_top_on_the_structures_mesh": -1.18, "parting_N6–H7_Å": 1.03, "forming_F3–H7_Å": 2.83, "bonded": "Mo to 4 Mo; F to 1 Mo (×3); N to 1 Mo"}, "top": {"eV_against_the_top_on_the_structures_mesh": 0.0, "parting_N6–H7_Å": 1.33, "forming_F3–H7_Å": 1.15, "bonded": "Mo to 4 Mo; F to 1 Mo (×3); N to 1 Mo"}, "after": {"eV_against_the_top_on_the_structures_mesh": -0.07, "parting_N6–H7_Å": 1.75, "forming_F3–H7_Å": 0.98, "bonded": "Mo to 4 Mo; F to 1 Mo (×3); N to 1 Mo"}}, "at_the_top": {"bonds_to_the_slab_Å": {"Mo1–Mo(s)": [2.71, 2.77, 2.77, 2.9], "F2–Mo(s)": [2.1], "F4–Mo(s)": [2.08], "F5–Mo(s)": [2.08], "N6–Mo(s)": [1.98]}, "own_bonds_Å": {"Mo1–F2": 2.15, "Mo1–F3": 2.25, "Mo1–F4": 2.04, "Mo1–F5": 2.04, "Mo1–N6": 1.84, "Mo1–H7": 2.14, "F3–H7": 1.15, "N6–H7": 1.33}, "bader_charge_e": -1.6, "bader_charges_e": {"Mo1": 1.6, "F2": -0.69, "F3": -0.69, "F4": -0.67, "F5": -0.67, "N6": -1.09, "H7": 0.6}, "work_function_eV": {"clean": 4.15, "with_it": 5.19}, "d_band_centre_of_the_bonded_atoms_when_clean_eV": -0.3, "largest_move_of_a_slab_atom_Å": 0.15, "wavenumbers_cm-1": "815i 87 110 133 169 174 213 217 223 278 303 356 358 414 441 484 501 699 765 967 1567", "structure_Å": "Mo1 0.00 0.00 1.65; F2 -1.52 -1.50 1.86; F3 0.49 0.49 3.79; F4 -1.55 1.31 1.86; F5 1.30 -1.56 1.86; N6 1.30 1.29 1.77; H7 1.13 1.12 3.08; Mo(s) 1.41 1.40 -0.20; Mo(s) -1.56 -1.55 -0.24; Mo(s) -1.53 1.36 -0.22; Mo(s) 1.35 -1.54 -0.22"}}, "run_times": ["a search for a fragment's poses with the learned potential PET-MAD (115 atoms): 954 s on 16 vCPUs (AMD EPYC).", "a search for a step's saddles with the learned potential PET-MAD (115 atoms): 1,156 s on 16 vCPUs (Intel Xeon).", "rev-vdW-DF2 search for a saddle and its ends in our DFT code, with the learned potential PET-MAD choosing the steps (115 atoms): 2,550 s on 16 vCPUs (Intel Xeon).", "rev-vdW-DF2 relaxation of a slab in our DFT code (108 atoms): 56 s on 16 vCPUs (AMD EPYC).", "rev-vdW-DF2 single point on a slab in our DFT code, with a search for lower electronic states, 3 runs (108 to 115 atoms): 31 to 1,487 s each on 16 vCPUs (AMD EPYC, Intel Xeon).", "r²SCAN+rVV10 single point on a slab in our DFT code, with a search for lower electronic states, 2 runs (108 to 115 atoms): 227 to 639 s each on 16 vCPUs (AMD EPYC).", "optB88-vdW single point on a slab in our DFT code, with a search for lower electronic states, 2 runs (108 to 115 atoms): 95 to 272 s each on 16 vCPUs (Intel Xeon).", "RPBE single point on a slab in our DFT code, with a search for lower electronic states, 2 runs (108 to 115 atoms): 122 to 127 s each on 16 vCPUs (Intel Xeon).", "searches for saddles and their ends with a learned potential, and not DFT (115 atoms): 18 s on one shared H100.", "rev-vdW-DF2 force constants of an adsorbate by finite differences in our DFT code, 2 runs (115 atoms): 477 to 1,134 s each on 16 vCPUs (AMD EPYC, Intel Xeon)."]}